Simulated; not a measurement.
{"formula": "BaCaMgSbAs", "space_group": "Cmc2_1", "property": "infrared spectrum", "method": {"name": "r²SCAN+rVV10, from the harmonic vibrations at Γ and the Born charges, with the response to a field in r²SCAN", "program": "dft", "known_error": "In our tests of r²SCAN on 200 measured infrared and Raman lines of 41 crystals, half of the frequencies were within 1.6% and nine in ten within 7%, soft ones worst, but no intensity was compared with a measurement."}, "notes": ["By symmetry, the optical modes are 5A2, seen in Raman spectra alone; and 9A1 + 4B1 + 9B2, seen in both Raman and infrared spectra.", "Only a few kinds of bond are examined in naming a mode's motion, so it may also stretch others.", "The lines are at their harmonic, transverse frequencies. Stability away from Γ wasn't calculated. Intensities are areas, averaged over directions and for a mole of the formula as it's written. A relative one has the largest as 100, and is null where symmetry forbids the line. Brackets give the direction of the field that is absorbed. Only the main shares of the kinetic energy are given.", "The values leave out spin–orbit coupling.", "The remaining notes are on the crystal's structure and ground state.", "Without spin–orbit coupling, a narrow gap in r²SCAN+rVV10 of a compound of Sb, Te, Hg or Tl can be too wide as well as too narrow."], "structure": {"cell": {"a": 4.596, "b": 18.399, "c": 7.204}, "sites": [["Ba", "4a", 0, 0.1913, 0], ["Ca", "4a", 0, 0.0203, 0.2775], ["Mg", "4a", 0, 0.4113, 0.117], ["Sb", "4a", 0, 0.1648, 0.511], ["As", "4a", 0, 0.4478, 0.4893]], "relaxed_in": "r²SCAN+rVV10", "starting_structure": "a calculated one from the Open Quantum Materials Database"}, "values": {"infrared_active_lines": 22, "strongest_line_cm-1": 163, "its_intensity_km_per_mol": 399, "total_intensity_km_per_mol": 1454, "highest_polar_longitudinal_frequency_cm-1": 296, "lines": [{"frequency_cm-1": 57, "symmetry": "A2", "relative_intensity": null, "raman_active": true, "kinetic_energy": "Ba 86%"}, {"frequency_cm-1": 65, "symmetry": "B2 (∥ b)", "relative_intensity": 0, "raman_active": true, "kinetic_energy": "Sb 51%, Ba 45%"}, {"frequency_cm-1": 69, "symmetry": "B1 (∥ a)", "relative_intensity": 10, "raman_active": true, "kinetic_energy": "Ba 63%"}, {"frequency_cm-1": 74, "symmetry": "A1 (∥ c)", "relative_intensity": 0, "raman_active": true, "kinetic_energy": "Ba 48%, Sb 36%"}, {"frequency_cm-1": 77, "symmetry": "A1 (∥ c)", "relative_intensity": 9, "raman_active": true, "kinetic_energy": "Ba 60%, As 20%"}, {"frequency_cm-1": 88, "symmetry": "A2", "relative_intensity": null, "raman_active": true, "kinetic_energy": "Sb 76%"}, {"frequency_cm-1": 96, "symmetry": "A1 (∥ c)", "relative_intensity": 1, "raman_active": true, "kinetic_energy": "Sb 45%, As 25%, Ca 15%"}, {"frequency_cm-1": 97, "symmetry": "B2 (∥ b)", "relative_intensity": 10, "raman_active": true, "kinetic_energy": "Ba 55%, Sb 39%"}, {"frequency_cm-1": 104, "symmetry": "A1 (∥ c)", "relative_intensity": 9, "raman_active": true, "kinetic_energy": "Sb 52%, Ba 37%"}, {"frequency_cm-1": 104, "symmetry": "B2 (∥ b)", "relative_intensity": 41, "raman_active": true, "kinetic_energy": "Ba 59%, Sb 22%, As 16%"}, {"frequency_cm-1": 108, "symmetry": "B1 (∥ a)", "relative_intensity": 0, "raman_active": true, "kinetic_energy": "Sb 51%, As 39%"}, {"frequency_cm-1": 116, "symmetry": "A2", "relative_intensity": null, "raman_active": true, "kinetic_energy": "As 87%"}, {"frequency_cm-1": 128, "symmetry": "B2 (∥ b)", "relative_intensity": 0, "raman_active": true, "kinetic_energy": "As 49%, Sb 43%"}, {"frequency_cm-1": 136, "symmetry": "A1 (∥ c)", "relative_intensity": 0, "raman_active": true, "kinetic_energy": "As 58%, Sb 17%, Mg 17%"}, {"frequency_cm-1": 145, "symmetry": "A2", "relative_intensity": null, "raman_active": true, "kinetic_energy": "Ca 91%"}, {"frequency_cm-1": 153, "symmetry": "B2 (∥ b)", "relative_intensity": 0, "raman_active": true, "kinetic_energy": "As 74%"}, {"frequency_cm-1": 154, "symmetry": "A1 (∥ c)", "relative_intensity": 3, "raman_active": true, "kinetic_energy": "Ca 67%, As 23%"}, {"frequency_cm-1": 159, "symmetry": "A1 (∥ c)", "relative_intensity": 59, "raman_active": true, "kinetic_energy": "Ca 65%, As 18%"}, {"frequency_cm-1": 163, "symmetry": "B1 (∥ a)", "relative_intensity": 100, "raman_active": true, "kinetic_energy": "Ca 67%, As 29%"}, {"frequency_cm-1": 171, "symmetry": "B2 (∥ b)", "relative_intensity": 0, "raman_active": true, "kinetic_energy": "Mg 46%, Ca 36%, As 17%", "motion": "stretches Mg–As"}, {"frequency_cm-1": 195, "symmetry": "B2 (∥ b)", "relative_intensity": 31, "raman_active": true, "kinetic_energy": "Ca 76%"}, {"frequency_cm-1": 196, "symmetry": "A1 (∥ c)", "relative_intensity": 25, "raman_active": true, "kinetic_energy": "Mg 69%, As 22%", "motion": "stretches Mg–As"}, {"frequency_cm-1": 243, "symmetry": "B2 (∥ b)", "relative_intensity": 5, "raman_active": true, "kinetic_energy": "Ca 49%, Mg 46%"}, {"frequency_cm-1": 265, "symmetry": "B2 (∥ b)", "relative_intensity": 28, "raman_active": true, "kinetic_energy": "Mg 75%, Ca 17%", "motion": "stretches Mg–As"}, {"frequency_cm-1": 267, "symmetry": "A1 (∥ c)", "relative_intensity": 3, "raman_active": true, "kinetic_energy": "Mg 83%", "motion": "stretches Mg–As and Mg–Sb"}, {"frequency_cm-1": 285, "symmetry": "A2", "relative_intensity": null, "raman_active": true, "kinetic_energy": "Mg 91%", "motion": "stretches Mg–Sb"}, {"frequency_cm-1": 286, "symmetry": "B1 (∥ a)", "relative_intensity": 28, "raman_active": true, "kinetic_energy": "Mg 88%", "motion": "stretches Mg–Sb"}]}, "ground_state": {"method": "r²SCAN+rVV10", "program": "dft", "energy_above_hull_meV_per_atom": 8, "magnetic_order": "none"}, "notes_on_the_results": {"notes": ["The Born charges, as means over directions and each element's atoms, are 2.68 for Ba, 2.13 for Ca, 1.58 for Mg, −3.11 for Sb and −3.27 for As. A line's dipole needn't follow from the mean Born charges, since their principal values run from 2.30 to 3.31 for Ba and from 1.71 to 2.46 for Ca."]}, "run_times": {"this_property": ["r²SCAN+rVV10 finite-difference Γ-point phonons with their ground state (10 atoms, 120 k-points): 4.5 min on 16 vCPUs (AMD EPYC).", "r²SCAN DFPT permittivity and Born charges with their ground state (10 atoms, 120 k-points, 360-point k-mesh for the density and further k-points of its own for the field's response): 75 s on 16 vCPUs (AMD EPYC).", "Together these used 91 vCPU-minutes."]}}